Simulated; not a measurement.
{"formula": "CeRuSi", "space_group": "P4/nmm", "property": "magnetic moments under pressure", "method": {"name": "r²SCAN, from cells of slightly less and more volume with the shape and atoms relaxed, at 0 K", "program": "dft", "known_error": "In our tests of r²SCAN on three strongly magnetic metals, the net moment's fall with pressure was within 12% of the measured one in two of them, but three times too small in YFe₂, and in 29 crystals whose d ln m/d ln V was 1 or more, another meta-GGA found no magnetic order in half, and typically differed by a factor of two in the rest."}, "notes": ["The remaining notes are on the crystal's structure and ground state.", "A real form can lie above another if it is made at high pressure or temperature. DFT can also misrank two forms, as r²SCAN puts rutile above anatase, and hcp Co above bcc.", "r²SCAN leaves the 4f electron of trivalent Ce at the Fermi level, which can make an insulator a metal. A partly filled 4f shell has several states in r²SCAN, and a calculation can end in one that is up to 0.1 eV per atom above the lowest.", "r²SCAN can give a metal moments that are too large, or that the real one lacks, and can choose the wrong order."], "caution": "The crystal's structure or ground state is in some doubt; see the notes after the results.", "structure": {"origin_choice": 2, "cell": {"a": 4.212, "c": 6.9}, "sites": [["Ce", "2c", 0.25, 0.25, 0.3201], ["Ru", "2a", 0.75, 0.25, 0], ["Si", "2c", 0.25, 0.25, 0.8262]], "relaxed_in": "r²SCAN", "starting_structure": "a measured one from the Crystallography Open Database"}, "values": {"log_moment_slope_with_log_volume": 1.69, "hydrostatic_bulk_modulus_GPa": 74.1}, "ground_state": {"method": "r²SCAN", "program": "dft", "energy_above_hull_meV_per_atom": 9, "magnetic_order": "ferromagnetic", "kind_of_order_is_decided_in_this_method": false}, "notes_on_the_results": {"notes": ["With 2% less and more volume (steps of 0.02 in ln V), and the shape and atoms relaxed, in the same magnetic order, the pressure changes by +1.60 and −1.37 GPa, which is a bulk modulus of 74.1 GPa. Each 1% of volume changes a by 0.19% and c by 0.62%.", "The integral of the spin density's size, which is 0.47 μB per atom, changes by −3.61% when squeezed and by +3.15% when stretched, so d ln m/d ln V is 1.69. The net moment changes by −0.048 and +0.041 μB per formula unit.", "The remaining notes are on the crystal's structure and ground state.", "The crystal lies 9 meV per atom above another structure of this formula, one built by analogy with a form of TbRuSi, in space group Pnma.", "The magnetic order is undecided, since the lowest states are too close to rank with confidence."]}, "run_times": {"this_property": ["r²SCAN relaxation in a fixed cell, 5 runs (6 atoms, 720 k-points, spin-polarised): from 45 s (1 step) to 1.8 min (4 steps) on 16 vCPUs (AMD EPYC), summing to 6.0 min."]}}